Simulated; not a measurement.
{"material": "amorphous SiO₂/largely crystalline HfO₂ with an oxide layer of 50% Bi and 50% Ca", "family": "dipole layers between amorphous silica and largely crystalline hafnia", "design": {"dopant": "Ca", "codopant": "Bi", "share": 50}, "added_cations_1e14_per_cm2": {"Bi": 3.63, "Ca": 3.63}, "method": "Learned potentials made this structure. NEP89 quenched the two films, and PET-MAD relaxed them, and then, with every mass set to 25 u, melted the middle of the stack at 5000 K, held it at 3200 K for 4.5 ps, cooled it to 1400 K in 9 ps and then to 100 K, and relaxed it. r²SCAN at 500 eV (PAW, Γ point, dipole correction) then relaxed it for up to 12 steps, towards 0.12 eV/Å. Atoms tagged 0 stayed where the potentials put them, and those tagged 2 moved as one body. The undoped stacks' and crystalline oxides' values were calculated beforehand in the DFT code, with the same PAW files. A threshold shift is the vacuum step of a blank, which is the same stack with a layer of HfO₂, less this stack's.", "check_against_measurements": "This method missed its check: for six elements, differences between mean shifts were 0.32 V off, where 0.25 was allowed and predicting no change gives 0.44. That supports a large change's direction, and not its size. The other quantities are unchecked. No measured shift was compared for Bi. No measured shift was compared for Ca.", "limits": "There is no silicon channel, gate metal or fixed charge, and the layer was put at the interface by hand. The potentials have no explicit long-range electrostatics. PET-MAD's energies favour large dipoles more than r²SCAN's do, so it probably exaggerates differences between layers. The slab's free faces can set its gap. The melt's height is fixed by an assumed volume for each oxide, which the added thickness mostly repeats.", "note": "This is one small glass. Its step scatters from glass to glass by 0.6 to 1.2 V, depending on the layer, so only the mean of many is a prediction. A state's shares are as the DFT code divides it among the atoms, and another division would give other shares.", "zero_of_the_shifts": "The blank only adds HfO₂ to HfO₂, which should shift nothing, yet its vacuum step lies 0.26 ± 0.05 V from that of the stack with no layer, for an unknown cause. So the zero of these shifts is unsure by about that much, and those from the blank were mostly more negative than the measured ones.", "threshold_shift_of_all_cells_V": {"mean": -0.897, "standard_error": 0.081, "cells": 127, "mean_from_the_stack_with_no_layer": -0.626}, "r2SCAN": {"vacuum_step_hafnia_less_silica_eV": -1.301, "slab_gap_eV": 3.755, "highest_filled_state_shares": {"O": 0.76, "Si": 0.0, "Hf": 0.04, "Bi": 0.19, "Ca": 0.0}, "lowest_empty_state_shares": {"O": 0.49, "Si": 0.01, "Hf": 0.04, "Bi": 0.42, "Ca": 0.04}, "threshold_shift_V": 0.21, "largest_force_left_eV_per_angstrom": 0.089, "dopants": {"Bi": {"effective_coordination_number": 3.62, "oxygen_bond_angstrom": 2.182, "share_of_its_oxygens_on_Si": 0.13, "share_of_its_oxygens_on_Hf": 0.8}, "Ca": {"effective_coordination_number": 4.71, "oxygen_bond_angstrom": 2.348, "share_of_its_oxygens_on_Si": 0.44, "share_of_its_oxygens_on_Hf": 0.5}}, "Si_O_Si_bridges": 45, "oxygens_on_one_Si": 6, "O_O_bonds": 0}, "structure_from_the_learned_potentials": {"cell_angstrom": [10.5, 10.5, 29.0], "elements": "O O O Si O O Si Si O O O O O O Si O O Si Si O O O Si O O Si Si Si Si O O O Si Si O O O O O O O O O Si O Si O O O O O O Si Si Si O Si O Si O Si O O Si O Si Si O O O O O O O Hf Hf O O O Hf O O O Hf O Hf Hf O O O O Hf O Hf O O Hf O Hf O Hf O O Hf O Hf O O O O O O Hf O O O O Hf Hf Hf O O O O O Hf O Hf O O O Hf Hf Hf O O Hf O Hf O O O O O O O Bi O O O Ca O Bi O O Bi O O Ca Ca Bi Ca", "tags": "010101000100110001111001111100000010100001110011001100111000000011110011212111122111122221111111211112222122122221112211222111121211211221221121111111111111111111", "positions_angstrom": [[1.491, 1.993, 8.745], [4.105, 1.95, 12.681], [9.067, 2.102, 5.239], [5.385, 7.838, 11.916], [9.126, 8.83, 7.396], [1.227, 6.274, 11.518], [10.117, 4.784, 8.12], [3.852, 3.66, 6.408], [1.049, 8.034, 7.463], [4.294, 7.832, 13.11], [8.272, 7.332, 5.396], [5.706, 0.946, 7.966], [10.06, 1.286, 10.621], [0.505, 10.088, 8.962], [5.2, 6.271, 7.022], [8.322, 10.027, 5.201], [3.523, 3.583, 7.968], [0.961, 0.851, 9.856], [1.785, 4.778, 11.69], [2.277, 4.156, 10.276], [6.136, 6.393, 12.155], [2.605, 4.09, 5.495], [10.39, 8.672, 8.399], [2.201, 0.731, 10.987], [8.622, 5.626, 11.786], [8.556, 1.744, 10.978], [6.553, 10.225, 11.19], [9.518, 4.396, 11.252], [1.323, 4.971, 5.87], [8.034, 4.657, 5.592], [4.728, 7.453, 6.016], [4.507, 6.543, 8.47], [7.152, 0.854, 8.717], [3.943, 8.838, 6.312], [2.393, 7.788, 9.888], [4.949, 4.838, 6.318], [9.919, 4.611, 9.707], [9.481, 3.463, 7.416], [6.614, 1.457, 5.52], [8.233, 0.871, 7.498], [0.058, 4.29, 5.13], [7.153, 10.041, 9.687], [2.701, 4.57, 12.99], [3.802, 7.847, 9.155], [1.112, 4.947, 7.498], [1.286, 8.006, 5.851], [6.602, 4.368, 13.52], [3.958, 2.229, 9.987], [4.82, 10.1, 5.886], [6.773, 6.34, 7.283], [8.568, 3.167, 11.691], [10.286, 7.709, 9.701], [9.26, 3.594, 5.799], [5.319, 1.043, 6.375], [2.756, 2.998, 9.227], [0.804, 8.829, 11.895], [3.8, 1.263, 11.269], [9.29, 6.03, 7.481], [9.034, 8.709, 5.772], [0.013, 8.662, 5.122], [8.076, 6.075, 6.399], [2.578, 8.879, 5.462], [1.52, 6.485, 5.373], [8.101, 0.973, 5.875], [6.615, 8.9, 12.102], [1.038, 7.732, 10.807], [7.417, 5.652, 12.87], [8.113, 6.252, 14.226], [3.565, 8.89, 7.891], [4.25, 2.17, 5.979], [4.854, 8.061, 10.409], [7.587, 0.79, 11.943], [6.759, 5.337, 23.171], [6.678, 10.11, 19.586], [4.047, 5.574, 23.271], [0.338, 7.222, 17.24], [9.721, 7.145, 19.107], [10.087, 5.329, 16.837], [3.95, 9.984, 17.86], [4.164, 1.672, 23.311], [8.071, 0.223, 23.313], [7.091, 4.007, 19.955], [1.628, 8.61, 17.845], [8.206, 8.79, 19.097], [7.424, 5.243, 17.561], [6.829, 7.265, 22.485], [1.265, 3.53, 21.702], [5.126, 7.287, 23.704], [10.345, 3.454, 23.29], [7.752, 2.177, 17.97], [4.199, 7.38, 18.605], [9.941, 1.806, 15.422], [1.592, 10.471, 19.65], [7.279, 4.772, 15.551], [8.077, 1.451, 21.002], [0.366, 4.026, 12.08], [9.422, 9.045, 23.106], [0.576, 7.34, 15.274], [3.223, 5.599, 19.33], [5.694, 6.223, 15.727], [6.153, 3.43, 18.124], [7.888, 8.023, 23.878], [8.174, 6.147, 21.34], [9.037, 5.074, 22.865], [5.554, 1.921, 21.878], [9.093, 1.997, 19.344], [2.578, 2.081, 22.229], [4.758, 5.361, 21.456], [8.179, 0.766, 15.284], [2.193, 4.987, 22.708], [2.842, 10.463, 23.47], [8.346, 8.978, 21.396], [6.249, 3.843, 21.723], [6.043, 3.269, 16.028], [3.268, 9.566, 21.192], [2.011, 3.954, 19.732], [10.12, 6.734, 23.351], [4.037, 8.901, 22.94], [5.858, 6.775, 17.682], [0.816, 3.941, 17.827], [4.494, 3.622, 23.785], [5.355, 10.482, 23.431], [7.882, 3.261, 22.769], [0.2, 1.928, 17.911], [2.261, 7.094, 20.276], [8.531, 5.596, 19.454], [4.863, 4.99, 18.342], [9.249, 1.766, 22.648], [4.984, 2.077, 18.81], [0.07, 0.317, 23.258], [7.052, 7.085, 19.31], [3.048, 8.962, 19.275], [6.691, 0.081, 21.805], [0.455, 10.318, 17.919], [1.926, 5.717, 17.798], [2.74, 7.315, 23.166], [1.551, 0.185, 21.737], [1.095, 3.368, 15.812], [1.157, 6.792, 21.959], [5.662, 8.736, 21.537], [0.148, 1.862, 21.088], [10.445, 5.139, 21.306], [0.699, 8.761, 22.074], [9.481, 8.833, 17.282], [0.187, 1.457, 13.725], [6.884, 8.595, 17.243], [0.059, 5.189, 14.7], [0.477, 0.166, 15.987], [9.721, 3.966, 19.078], [5.822, 10.078, 14.84], [6.316, 1.824, 14.07], [8.896, 3.632, 15.105], [7.777, 9.197, 15.336], [2.852, 10.473, 14.322], [5.01, 0.17, 11.104], [4.003, 9.035, 15.072], [9.385, 10.492, 19.156], [7.611, 2.046, 9.684], [4.515, 5.581, 13.805], [0.8, 9.653, 13.881], [5.813, 0.401, 17.806], [2.279, 2.214, 13.925]]}, "structure_after_r2SCAN": {"cell_angstrom": [10.5, 10.5, 29.0], "elements": "O O O Si O O Si Si O O O O O O Si O O Si Si O O O Si O O Si Si Si Si O O O Si Si O O O O O O O O O Si O Si O O O O O O Si Si Si O Si O Si O Si O O Si O Si Si O O O O O O O Hf Hf O O O Hf O O O Hf O Hf Hf O O O O Hf O Hf O O Hf O Hf O Hf O O Hf O Hf O O O O O O Hf O O O O Hf Hf Hf O O O O O Hf O Hf O O O Hf Hf Hf O O Hf O Hf O O O O O O O Bi O O O Ca O Bi O O Bi O O Ca Ca Bi Ca", "tags": "010101000100110001111001111100000010100001110011001100111000000011110011212111122111122221111111211112222122122221112211222111121211211221221121111111111111111111", "positions_angstrom": [[1.491, 1.993, 8.745], [3.897, 1.976, 12.742], [9.067, 2.102, 5.239], [5.25, 7.916, 11.836], [9.126, 8.83, 7.396], [1.09, 6.288, 11.547], [10.117, 4.784, 8.12], [3.852, 3.66, 6.408], [1.049, 8.034, 7.463], [4.097, 7.884, 12.955], [8.272, 7.332, 5.396], [5.706, 0.946, 7.966], [10.041, 1.318, 10.578], [0.5, 10.087, 8.951], [5.2, 6.271, 7.022], [8.322, 10.027, 5.201], [3.523, 3.583, 7.968], [0.94, 0.858, 9.837], [1.64, 4.782, 11.638], [2.151, 4.221, 10.202], [5.971, 6.459, 11.976], [2.605, 4.09, 5.495], [10.39, 8.672, 8.399], [2.169, 0.736, 10.959], [8.465, 5.619, 11.737], [8.541, 1.735, 10.989], [6.516, 10.261, 11.186], [9.381, 4.396, 11.208], [1.323, 4.971, 5.87], [8.034, 4.657, 5.592], [4.728, 7.453, 6.016], [4.507, 6.543, 8.47], [7.152, 0.854, 8.717], [3.943, 8.838, 6.312], [2.368, 7.659, 9.866], [4.949, 4.838, 6.318], [9.837, 4.633, 9.689], [9.481, 3.463, 7.416], [6.614, 1.457, 5.52], [8.233, 0.871, 7.498], [0.058, 4.29, 5.13], [7.108, 10.037, 9.682], [2.535, 4.52, 12.928], [3.765, 7.839, 9.126], [1.112, 4.947, 7.498], [1.286, 8.006, 5.851], [6.302, 4.448, 13.371], [3.899, 2.336, 10.065], [4.82, 10.1, 5.886], [6.773, 6.34, 7.283], [8.451, 3.17, 11.67], [10.257, 7.705, 9.685], [9.26, 3.594, 5.799], [5.319, 1.043, 6.375], [2.715, 3.038, 9.223], [0.808, 8.869, 11.821], [3.721, 1.317, 11.302], [9.29, 6.03, 7.481], [9.034, 8.709, 5.772], [0.013, 8.662, 5.122], [8.076, 6.075, 6.399], [2.578, 8.879, 5.462], [1.52, 6.485, 5.373], [8.101, 0.973, 5.875], [6.493, 8.943, 12.117], [1.009, 7.724, 10.782], [7.178, 5.667, 12.736], [7.851, 6.279, 14.111], [3.565, 8.89, 7.891], [4.25, 2.17, 5.979], [4.8, 8.228, 10.325], [7.615, 0.744, 11.927], [5.863, 5.457, 22.95], [5.81, 10.24, 19.376], [3.151, 5.694, 23.05], [-0.459, 7.296, 17.067], [8.873, 7.234, 18.88], [9.21, 5.398, 16.536], [3.122, 10.068, 17.657], [3.268, 1.791, 23.089], [7.175, 0.342, 23.092], [6.183, 4.13, 19.744], [0.801, 8.657, 17.726], [7.336, 8.905, 18.903], [6.682, 5.346, 17.48], [5.933, 7.384, 22.264], [0.369, 3.65, 21.481], [4.23, 7.407, 23.483], [9.449, 3.574, 23.069], [6.85, 2.231, 17.821], [3.4, 7.475, 18.398], [9.481, 1.872, 15.213], [0.763, 10.596, 19.435], [6.946, 4.892, 15.505], [7.197, 1.571, 20.782], [0.233, 4.016, 12.017], [8.526, 9.164, 22.885], [-0.047, 7.412, 15.117], [2.411, 5.719, 19.095], [5.346, 6.386, 15.507], [5.321, 3.574, 17.867], [6.992, 8.142, 23.656], [7.278, 6.267, 21.119], [8.141, 5.194, 22.644], [4.658, 2.041, 21.656], [8.242, 2.056, 19.118], [1.682, 2.2, 22.008], [3.862, 5.481, 21.235], [7.704, 0.811, 15.176], [1.297, 5.106, 22.487], [1.946, 10.583, 23.249], [7.45, 9.098, 21.175], [5.353, 3.962, 21.502], [5.493, 3.512, 15.794], [2.379, 9.688, 20.987], [1.17, 4.067, 19.518], [9.224, 6.854, 23.13], [3.141, 9.021, 22.719], [5.115, 6.886, 17.474], [0.013, 4.001, 17.648], [3.598, 3.741, 23.564], [4.459, 10.602, 23.21], [6.986, 3.381, 22.548], [-0.663, 1.999, 17.647], [1.425, 7.167, 20.077], [7.732, 5.671, 19.304], [4.013, 5.128, 18.004], [8.353, 1.886, 22.426], [4.048, 2.246, 18.414], [-0.826, 0.436, 23.037], [6.214, 7.192, 19.13], [2.25, 9.048, 19.077], [5.795, 0.201, 21.584], [-0.335, 10.394, 17.728], [1.06, 5.812, 17.596], [1.844, 7.434, 22.945], [0.655, 0.304, 21.516], [0.501, 3.442, 15.71], [0.261, 6.911, 21.738], [4.766, 8.855, 21.316], [-0.738, 1.982, 20.866], [9.524, 5.251, 21.055], [-0.197, 8.88, 21.852], [8.709, 8.924, 17.036], [-0.218, 1.503, 13.535], [6.123, 8.736, 17.073], [-0.462, 5.344, 14.493], [-0.037, 0.196, 15.82], [8.874, 4.029, 18.84], [5.284, 10.238, 14.674], [5.964, 2.023, 14.006], [8.339, 3.575, 14.875], [7.186, 9.281, 15.179], [2.348, 10.518, 14.129], [5.01, 0.314, 11.145], [3.541, 9.104, 14.828], [8.549, 10.566, 18.942], [7.596, 2.041, 9.686], [4.288, 5.609, 13.658], [0.294, 9.713, 13.743], [4.965, 0.518, 17.574], [1.903, 2.258, 13.793]]}, "run_times": ["melt and quench of 2 cells with the learned potential PET-MAD, 64 runs (162 atoms): 3,067 to 6,773 s each on 4 vCPUs (AMD EPYC, Intel Xeon).", "r²SCAN relaxation, 128 runs (162 atoms): 112 to 903 s each on 16 vCPUs (AMD EPYC, Intel Xeon).", "HSE06 single point, 4 runs (162 atoms): 463 to 796 s each on 16 vCPUs (AMD EPYC)."]}